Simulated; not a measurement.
{"material": "amorphous Hf₅₆Nb₄₄ oxide", "nominal_atomic_percent": {"Hf": 17.39, "Nb": 13.66, "O": 68.94}, "how_its_cells_were_made": "The learned potential PET-MAD-S 1.6 cooled 6 melts of about 102 atoms (starting temperature 4000 to 4500 K) at 89 to 99 K/ps, with its pressure corrected to DFT's, to 45% of their starting temperature, and then to 300 K in a few ps. VASP, in r²SCAN+rVV10 without spin, then relaxed each glass's atoms and volume at 0 K. Springs kept the hot anions from pairing. So fast a quench leaves more disorder than a real glass has, and the composition may really crystallise or unmix.", "cell": "Number 4 of 6. One cell's values scatter about the glass's.", "atoms_in_the_cell": {"Hf": 18, "Nb": 14, "O": 71}, "structure": {"method": "A learned potential's quench, last relaxed in r²SCAN+rVV10 by our DFT code.", "cubic_cell_side_angstrom": 11.157, "positions_angstrom": {"Hf": [[6.29, 2.37, 0.18], [5.73, 4.93, 2.18], [2.38, 9.75, 5.53], [8.25, 6.2, 7.34], [7.18, 8.74, 2.74], [1.07, 0.64, 8.01], [10.63, 6.02, 10.05], [9.08, 0.46, 9.4], [2.96, 7.29, 7.93], [5.19, 5.6, 9.4], [7.14, 3.47, 4.8], [10.78, 8.9, 8.25], [1.56, 10.85, 2.58], [7.08, 3.22, 8.08], [0.58, 6.48, 5.72], [4.54, 10.97, 7.53], [3.68, 7.52, 3.17], [2.23, 1.89, 5.01]], "Nb": [[8.86, 0.5, 1.64], [1.37, 8.27, 0.32], [7.62, 9.52, 6.51], [9.02, 4.64, 0.96], [3.01, 5.52, 0.5], [5.05, 0.32, 3.9], [1.66, 4.01, 7.61], [3.71, 10.64, 10.78], [9.98, 2.87, 6.52], [10.43, 2.45, 3.44], [6.47, 9.06, 10.38], [9.11, 5.91, 4.19], [3.73, 2.44, 9.35], [4.37, 5.01, 5.89]], "O": [[10.14, 1.56, 5.12], [3.04, 3.85, 10.93], [9.74, 6.88, 5.93], [4.51, 10.47, 5.4], [8.98, 4.18, 7.65], [0.88, 10.03, 7.0], [0.67, 9.29, 1.68], [1.13, 6.21, 0.23], [3.57, 4.15, 8.29], [1.76, 7.92, 5.01], [7.24, 4.2, 0.49], [2.42, 9.22, 10.25], [9.34, 9.82, 7.18], [9.59, 7.0, 8.61], [8.53, 1.95, 2.81], [1.05, 2.89, 3.8], [7.67, 5.49, 5.51], [3.28, 6.53, 9.76], [7.72, 4.83, 2.94], [5.41, 3.05, 1.82], [5.14, 10.24, 9.32], [10.91, 0.85, 2.42], [2.9, 7.6, 1.27], [4.99, 5.67, 0.31], [2.6, 0.16, 0.97], [0.83, 4.99, 8.89], [0.9, 2.3, 6.65], [11.01, 10.67, 9.23], [7.19, 0.68, 0.76], [4.91, 1.78, 8.01], [7.42, 9.42, 4.71], [5.5, 3.52, 9.73], [2.76, 0.59, 6.6], [7.3, 8.48, 0.75], [7.14, 7.87, 7.14], [1.3, 0.03, 4.55], [9.45, 6.38, 0.6], [11.12, 8.1, 10.19], [3.53, 5.43, 2.35], [0.11, 4.5, 6.4], [7.64, 1.92, 9.51], [5.88, 3.89, 6.51], [9.32, 3.8, 4.68], [2.95, 0.4, 9.09], [10.27, 3.92, 2.17], [4.03, 6.53, 4.87], [1.81, 2.49, 8.9], [8.55, 7.34, 3.26], [9.85, 4.18, 10.53], [0.95, 7.5, 7.63], [8.78, 10.01, 2.36], [4.91, 9.55, 0.46], [6.13, 1.69, 4.44], [4.7, 6.28, 7.43], [3.46, 9.1, 7.28], [7.0, 5.22, 8.62], [3.14, 3.52, 5.74], [3.38, 1.15, 3.47], [9.76, 0.83, 0.01], [5.59, 7.35, 2.77], [3.0, 9.49, 3.41], [5.87, 10.37, 2.73], [4.56, 1.38, 10.81], [6.02, 7.48, 9.63], [10.99, 5.94, 3.95], [5.4, 4.49, 4.19], [2.37, 5.71, 6.66], [6.52, 10.87, 7.1], [10.15, 1.58, 8.0], [7.98, 9.95, 9.56], [7.95, 2.37, 6.4]]}}, "density": {"method": "The volume that VASP's r²SCAN+rVV10 gave after the learned potential's quench.", "known_error": "It was 4% from the measured density (root mean square) in 45 oxide glasses and dense films.", "g_per_cm3": 6.75}, "thermal_conductivity": {"method": "Calculated by the harmonic theory of Allen and Feldman, in r²SCAN+rVV10 without spin, by our plane-wave PAW DFT code. That relaxed the cell's atoms again at its volume, to 0.003 eV/Å, and found its force constants by perturbation theory, at 500 eV and Γ. They were interpolated to 4×4×4 wavevectors, with the long-ranged forces of the Born charges. A mode's diffusivity sums its couplings to the others by the heat flux, and we gave that sum's delta function a Gaussian's standard deviation of 1.1 meV, which is four spacings of the lower half of the modes. The modes have Bose–Einstein statistics, and the structure is frozen at every temperature. Anharmonicity, the long free paths of sound waves, any electrons' heat and a film's interfaces are left out.", "known_error": "It usually reads low, and it failed its check on films. For about 55 bulk oxide glasses at room temperature, it gave a median 0.8 of the measured value, and 0.65 to 1.1 for eight in ten. About a quarter of those were measured as diffusivities, which we multiplied by our own heat capacities. For 19 oxide and nitride films the median was 0.8 too, but that range was 0.5 to 1.6, and it predicted the changes between one laboratory's films no better than assuming none. In–Zn and In–Ga–Zn oxides read 0.45 to 0.75, and no oxide of Hf or Zr could be checked. Other temperatures are nearly unchecked, and the cold values can be much lower still, as Si₃N₄'s was at 100 K.", "cautions": ["Some of these results are doubtful; see the notes after them."], "at_300_k_w_per_m_k": 0.712, "along_x_y_and_z_at_300_k_w_per_m_k": [0.664, 0.715, 0.758], "by_temperature_w_per_m_k": {"100 K": 0.355, "150 K": 0.483, "200 K": 0.582, "250 K": 0.657, "300 K": 0.712, "400 K": 0.785, "500 K": 0.827, "600 K": 0.853}, "notes_on_the_results": {"cautions": ["In this cell, some interpolated modes away from Γ are imaginary, and are left out."]}}, "dielectric_response": {"method": "Perturbation theory in r²SCAN+rVV10 by our DFT code, on a shifted 2×2×2 mesh, with the ions' part from the harmonic modes at Γ. One soft mode can dominate that part in a cell.", "known_error": "These weren't themselves checked against measurements. In 356 oxide cells both constants were a median 2% above those of a method in VASP, whose static constant erred by about 25% against measured oxides. That one was 1.6 to 1.8 times too high for five of nine films with much La or Zr, and only 0.4 to 0.6 of the four highest measured constants, those of Nb₂O₅, SrTa₂O₆, LaLuO₃ and a bismuth borate.", "electronic_dielectric_constant": 4.32, "static_dielectric_constant": 18.7, "mean_born_charges_e": {"Hf": 5.28, "Nb": 5.53, "O": -2.43}}, "run_times": ["r²SCAN+rVV10 relaxation, perturbation theory with a field and Allen–Feldman sums in our DFT code (103 atoms): 877 s on 16 vCPUs (AMD EPYC)."]}